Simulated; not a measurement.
{"formula": "Pr3Si6N11", "space_group": "P4bm", "property": "dielectric response", "method": {"name": "r²SCAN perturbation theory, at 0 K", "program": "our DFT code", "known_error": "In our tests against measurements, in r²SCAN, electronic permittivities of main-group and closed-shell compounds were typically 4% too high (65 crystals), and static ones under 20 were 4% off (85, mostly measured at room temperature), but no tested crystal had 4f in the core without being an oxide."}, "notes": ["The indices and the reflectance, at normal incidence, hold well below the gap and above the vibrations, and the polarisability is by Clausius and Mossotti's relation. A single permittivity is a mean over directions, and the single index and the reflectance follow from the mean electronic permittivity. The principal indices are listed lowest first, and the birefringence is their spread.", "Tensors have x along a and y in the plane of a and b, and a Born tensor is that of the atom at its site's listed position, with a row for each direction of the field. An element's sites are numbered in the structure's order.", "The listed frequencies are harmonic, at Γ and transverse, with each degenerate set given once. Stability away from Γ wasn't calculated.", "The static permittivity is for a cell that keeps its shape, so it leaves out any part from a piezoelectric strain.", "The remaining notes are on the crystal's structure and ground state.", "Pr is calculated as trivalent, with its 4f electrons held in the core, so their moment and levels are left out. Its PAW file is pslibrary's, regenerated with an added f projector that was set by agreement with VASP.", "The gap in r²SCAN is usually too narrow, but the 4f levels that are left out, above all Pr's and Tb's, can really lie inside a wide gap, and make the real one narrower still."], "structure": {"cell": {"a": 10.131, "c": 4.861}, "sites": [["Pr", "2a", 0, 0, 0], ["Pr", "4c", 0.1817, 0.6817, 0.0173], ["Si", "4c", 0.383, 0.883, 0.0502], ["Si", "8d", 0.0788, 0.2093, 0.5404], ["N", "2b", 0.5, 0, 0.0774], ["N", "4c", 0.3464, 0.8464, 0.7046], ["N", "8d", 0.0754, 0.2312, 0.188], ["N", "8d", 0.0797, 0.8211, 0.6489]], "relaxed_in": "r²SCAN", "starting_structure": "a measured one from the Crystallography Open Database"}, "values": {"static_permittivity": 12.9, "electronic_permittivity": 5.11, "ionic_permittivity": 7.83, "refractive_index": 2.26, "principal_refractive_indices": [2.21, 2.285, 2.285], "birefringence": 0.075, "reflectance_below_the_gap": 0.149, "electronic_polarisability_Å3_per_formula_unit": 34.4, "static_permittivity_tensor": [[13.7, 0, 0], [0, 13.7, 0], [0, 0, 11.5]], "electronic_permittivity_tensor": [[5.22, 0, 0], [0, 5.22, 0], [0, 0, 4.88]], "born_charges_e": [{"site": "Pr1", "mean": 3.7, "tensor": [[3.84, -0.03, 0], [0.03, 3.84, 0], [0, 0, 3.42]]}, {"site": "Pr2", "mean": 3.86, "tensor": [[4.17, -0.22, -0.19], [-0.22, 4.17, -0.19], [-0.2, -0.2, 3.24]]}, {"site": "Si1", "mean": 3.28, "tensor": [[3.54, 0.45, 0.08], [0.45, 3.54, 0.08], [0.02, 0.02, 2.77]]}, {"site": "Si2", "mean": 3.2, "tensor": [[3.24, 0.46, 0.06], [0.24, 2.75, -0.33], [0.05, -0.3, 3.63]]}, {"site": "N1", "mean": -3.0, "tensor": [[-3.86, -0.67, 0], [-0.67, -3.86, 0], [0, 0, -1.27]]}, {"site": "N2", "mean": -2.64, "tensor": [[-2.44, 0.51, -0.25], [0.51, -2.44, -0.25], [-0.16, -0.16, -3.05]]}, {"site": "N3", "mean": -2.8, "tensor": [[-2.56, -0.27, 0.1], [-0.21, -2.78, 0.33], [0.04, 0.3, -3.06]]}, {"site": "N4", "mean": -2.83, "tensor": [[-3.4, -0.1, -0.17], [-0.03, -2.51, 0.17], [-0.17, 0.07, -2.58]]}], "infrared_active_frequencies_cm-1": [81, 108, 117, 147, 158, 166, 183, 199, 203, 218, 247, 273, 286, 305, 317, 365, 404, 410, 424, 446, 450, 473, 476, 493, 521, 546, 552, 570, 575, 629, 646, 654, 679, 711, 714, 760, 842, 852, 861, 927, 937, 945, 978, 995, 1016, 1162], "permittivity_that_each_adds": [0.0, 0.21, 0.5, 0.01, 0.12, 0.57, 0.76, 0.39, 1.41, 0.03, 0.03, 0.07, 0.04, 0.09, 0.05, 0.01, 0.23, 0.0, 0.26, 0.13, 0.34, 0.0, 0.32, 0.12, 0.16, 0.13, 0.01, 0.01, 0.03, 0.06, 0.12, 0.08, 0.02, 0.04, 0.13, 0.21, 0.4, 0.25, 0.05, 0.1, 0.03, 0.01, 0.06, 0.12, 0.02, 0.06], "other_optical_frequencies_cm-1": [89, 111, 119, 134, 183, 198, 214, 238, 241, 261, 291, 295, 303, 336, 354, 402, 408, 421, 438, 449, 491, 496, 511, 556, 568, 602, 648, 652, 694, 715, 732, 755, 828, 860, 890, 920, 939, 958, 965, 1004, 1047], "highest_polar_longitudinal_frequency_cm-1": 1181}, "ground_state": {"method": "r²SCAN", "program": "our DFT code", "energy_above_hull_meV_per_atom": 0, "magnetic_order_without_4f_moments": "none"}, "notes_on_the_results": {"notes": ["Of the 7.83 that the ions add to the mean permittivity, 1.41 comes from the vibration at 203 cm⁻¹ (kinetic energy 38% N, 36% Si and 26% Pr) and 0.76 from that at 183 cm⁻¹ (46% Pr, 29% Si and 25% N). The lowest vibration that adds 0.1 or more is at 108 cm⁻¹ (92% Pr), and adds 0.21. The polar vibrations' mean frequency, weighted by what each adds and taken over inverse squares, is 220 cm⁻¹.", "The lowest optical vibration's kinetic energy is 90% Pr, and the highest one's 83% N and 17% Si."]}, "run_times": {"this_property": ["Our DFT code, r²SCAN DFPT Γ-point phonons, permittivity and Born charges with their ground state (40 atoms, 24 k-points, 96-point k-mesh for the field's response in a reduced basis): 23 min on 16 vCPUs (Intel Xeon)."]}}